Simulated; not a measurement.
{"formula": "SrZnNi(PO4)2", "space_group": "P-1", "property": "dielectric response", "method": {"name": "r²SCAN+U (U = 2.4 eV on Ni) finite displacements for the vibrations and the Born charges, by forces and Berry phases, and HSE06 perturbation theory for the electronic permittivity, at 0 K, in its magnetic order", "program": "dft", "known_error": "In our tests of this method on magnetic insulators in which HSE06 gave a value, most of them with a U, the electronic permittivity was typically 5% from the measured one (12 crystals, whose mean errors reached 10%), and the static one typically 7% (15, many measured at room temperature, whose mean errors reached 21%)."}, "notes": ["Perturbation theory here doesn't take r²SCAN with spin, so the electronic permittivity is HSE06's, on the same structure.", "The indices and the reflectance, at normal incidence, hold well below the gap and above the vibrations, and the polarisability is by Clausius and Mossotti's relation. A single permittivity is a mean over directions, and the single index and the reflectance follow from the mean electronic permittivity. The principal indices are listed lowest first, and the birefringence is their spread.", "Tensors have x along a and y in the plane of a and b, and a Born tensor is that of the atom at its site's listed position, with a row for each direction of the field. An element's sites are numbered in the structure's order.", "The listed frequencies are harmonic, at Γ and transverse, with each degenerate set given once. Stability away from Γ wasn't calculated.", "The remaining notes are on the crystal's structure and ground state.", "In our tests on oxides of divalent Mn or Ni, the gap in r²SCAN with a U was mostly too narrow, by up to 1.8 eV.", "r²SCAN+U can choose the wrong magnetic order, or give one to a crystal that really has none."], "values": {"static_permittivity": 8.53, "electronic_permittivity": 2.91, "ionic_permittivity": 5.62, "refractive_index": 1.71, "principal_refractive_indices": [1.684, 1.699, 1.733], "birefringence": 0.049, "reflectance_below_the_gap": 0.068, "electronic_polarisability_Å3_per_formula_unit": 14.2, "static_permittivity_tensor": [[9.05, -0.41, -0.76], [-0.41, 8.35, -0.01], [-0.76, -0.01, 8.18]], "electronic_permittivity_tensor": [[2.99, 0.03, 0.04], [0.03, 2.86, -0.02], [0.04, -0.02, 2.88]], "born_charges_e": [{"site": "Sr", "mean": 2.65, "tensor": [[2.42, 0.13, -0.04], [0.13, 2.57, 0.13], [0.06, 0.04, 2.95]]}, {"site": "Zn", "mean": 2.22, "tensor": [[2.43, -0.08, 0.09], [-0.06, 2.28, 0.11], [-0.08, 0.07, 1.96]]}, {"site": "Ni", "mean": 2.07, "tensor": [[2.27, 0.08, 0.13], [0.15, 2.0, -0.29], [0.14, -0.06, 1.95]]}, {"site": "P1", "mean": 3.5, "tensor": [[3.66, -0.02, -0.15], [-0.12, 3.75, 0.17], [0.03, -0.2, 3.09]]}, {"site": "P2", "mean": 3.45, "tensor": [[3.86, 0.25, 0.13], [0.08, 3.01, -0.07], [0.09, -0.07, 3.48]]}, {"site": "O1", "mean": -1.68, "tensor": [[-1.66, 0.1, 0.15], [0.19, -1.44, -0.61], [0.19, -0.48, -1.95]]}, {"site": "O2", "mean": -1.75, "tensor": [[-2.26, -0.33, 0.44], [-0.28, -1.5, 0.4], [0.41, 0.35, -1.49]]}, {"site": "O3", "mean": -1.73, "tensor": [[-1.18, -0.13, 0.09], [-0.1, -2.65, 0.17], [0.05, 0.2, -1.37]]}, {"site": "O4", "mean": -1.76, "tensor": [[-2.63, -0.36, 0.07], [-0.39, -1.31, -0.19], [-0.01, -0.11, -1.34]]}, {"site": "O5", "mean": -1.69, "tensor": [[-1.42, -0.05, -0.2], [-0.04, -1.34, 0.44], [-0.18, 0.42, -2.32]]}, {"site": "O6", "mean": -1.77, "tensor": [[-1.78, 0.19, -0.47], [0.19, -1.63, 0.18], [-0.52, 0.32, -1.91]]}, {"site": "O7", "mean": -1.78, "tensor": [[-2.06, 0.29, -0.08], [0.38, -1.99, 0.01], [-0.05, -0.01, -1.28]]}, {"site": "O8", "mean": -1.72, "tensor": [[-1.65, -0.07, -0.15], [-0.13, -1.74, -0.46], [-0.13, -0.47, -1.78]]}], "infrared_active_frequencies_cm-1": [88, 104, 119, 137, 147, 165, 170, 193, 212, 226, 231, 246, 264, 293, 298, 302, 320, 345, 433, 461, 488, 497, 545, 554, 568, 590, 605, 626, 920, 932, 954, 967, 990, 1046, 1080, 1118], "permittivity_that_each_adds": [0.38, 0.47, 0.51, 0.68, 0.05, 0.57, 0.22, 0.14, 0.51, 0.08, 0.17, 0.12, 0.23, 0.2, 0.17, 0.11, 0.01, 0.06, 0.01, 0.01, 0.02, 0.0, 0.04, 0.09, 0.02, 0.09, 0.09, 0.01, 0.01, 0.11, 0.04, 0.09, 0.08, 0.09, 0.08, 0.06], "other_optical_frequencies_cm-1": [73, 101, 106, 116, 131, 138, 146, 156, 167, 173, 190, 215, 220, 235, 260, 265, 283, 288, 315, 325, 336, 438, 452, 462, 483, 555, 565, 576, 601, 611, 623, 918, 930, 947, 984, 1002, 1044, 1088, 1163], "highest_polar_longitudinal_frequency_cm-1": 1182}, "structure": {"cell": {"a": 5.419, "b": 6.842, "c": 9.264, "alpha": 110.65, "beta": 101.73, "gamma": 97.95}, "sites": [["Sr", "2i", 0.2551, 0.2016, 0.4491], ["Zn", "2i", 0.4866, 0.3859, 0.144], ["Ni", "2i", 0.1381, 0.8534, 0.0607], ["P", "2i", 0.1003, 0.5758, 0.2636], ["P", "2i", 0.343, 0.0223, 0.8017], ["O", "2i", 0.122, 0.4096, 0.1017], ["O", "2i", 0.1211, 0.9523, 0.8686], ["O", "2i", 0.1591, 0.8005, 0.263], ["O", "2i", 0.1721, 0.4734, 0.7126], ["O", "2i", 0.2394, 0.9993, 0.6312], ["O", "2i", 0.3043, 0.5525, 0.3937], ["O", "2i", 0.451, 0.1171, 0.1936], ["O", "2i", 0.5015, 0.2526, 0.92]], "relaxed_in": "r²SCAN+U (U = 2.4 eV on Ni)", "starting_structure": "a calculated one from the Open Quantum Materials Database"}, "ground_state": {"method": "r²SCAN+U", "program": "dft", "energy_above_hull_meV_per_atom": 3, "magnetic_order": "antiferromagnetic"}, "notes_on_the_results": {"notes": ["Of the 5.62 that the ions add to the mean permittivity, 0.68 comes from the vibration at 137 cm⁻¹ (kinetic energy 51% Zn, 28% O and 10% Sr), 0.57 from that at 165 cm⁻¹ (57% Sr and 28% O) and 0.51 from that at 212 cm⁻¹ (43% O, 32% Ni and 18% P). The lowest vibration that adds 0.1 or more is at 88 cm⁻¹ (38% O, 28% Zn and 20% Sr), and adds 0.38. The polar vibrations' mean frequency, weighted by what each adds and taken over inverse squares, is 157 cm⁻¹.", "The lowest optical vibration's kinetic energy is 50% Sr, 26% O and 16% Zn, and the highest one's 57% O and 43% P.", "The structure's symmetry forbids piezoelectricity.", "For comparison, the crystal was relaxed again and calculated wholly in PBEsol, with a U of 6.2 eV on Ni. Its volume there is 0.4% smaller. That gives a mean electronic permittivity of 3.23 and a static one of 9.20, with the lowest vibration at 71 cm⁻¹. That relaxation, and any run in PBEsol with phonons or Berry phases, count in this record's times, but not in its values."]}, "run_times": {"this_property": ["r²SCAN+U finite-difference Γ-point phonons with their ground state (52 atoms, 24 k-points, spin-polarised): 4.4 h on 16 vCPUs (AMD EPYC).", "r²SCAN+U single point with Berry-phase polarisation, 79 runs (52 atoms, 36 k-points, spin-polarised): 6.3 to 11 min each on 16 vCPUs (AMD EPYC), summing to 11 h.", "HSE06 single point (52 atoms, 6 k-points, spin-polarised): 94 s on 16 vCPUs (AMD EPYC).", "HSE06 DFPT permittivity and Born charges with their ground state (52 atoms, 6 k-points, spin-polarised): 39 min on 32 vCPUs (AMD EPYC).", "PBEsol+U single point, 2 runs (52 atoms, spin-polarised): 27 s (24 k-points) and 50 s (72 k-points) on 16 vCPUs (AMD EPYC).", "PBEsol+U relaxation (52 atoms, 24 k-points, spin-polarised, 5 steps): 27 s on 16 vCPUs (AMD EPYC).", "PBEsol+U single point with band energies, 2 runs (52 atoms, 72 k-points, spin-polarised): 89 s (bands at 37 k-points) and 2.3 min (bands at 85 k-points) on 16 vCPUs (AMD EPYC).", "PBEsol+U DFPT Γ-point phonons, permittivity and Born charges with their ground state (52 atoms, 24 k-points, 64-point k-mesh for the field's response in a reduced basis, spin-polarised): 2.8 h on 32 vCPUs (AMD EPYC).", "Together these used 355 vCPU-hours."]}}